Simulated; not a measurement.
{"formula": "Cs3Ga2F9", "space_group": "P6_3/mmc", "property": "relaxed structure and formation energy", "method": {"name": "r²SCAN", "program": "dft", "known_error": "On oxides and halides in our tests, it missed measured formation enthalpies by 0.07 eV per atom and volumes by 1% on average. Its competing phases and elements may have used any of our builds. Put on one zero, their energies agreed within 0.13 meV per atom in nine of ten, but about one magnetic run in fifty ended in another state."}, "notes": ["A learned potential took the relaxation's first steps, and DFT finished it. No distortion of lower symmetry was looked for, except any that an order of spins or orbitals brings, so the crystal may be unstable against one.", "The hull is built from a list of measured and predicted phases of these elements, in the same method. Most of those were relaxed by a learned potential and then loosely by DFT, which in a few left the potential's cell as it was.", "A label such as Cs1 counts that element's sites, in the structure's order.", "The formation energy is relative to bcc Cs, α-Ga and F₂ molecules.", "The gap of a halide in r²SCAN is typically 25 to 35% too narrow, by our tests."], "values": {"formation_energy_eV_per_atom": -3.048, "energy_above_hull_meV_per_atom": 0, "cohesive_energy_eV_per_atom": 4.16, "band_gap_eV": 7.03, "gap_is_direct": false, "least_direct_gap_eV": 7.07, "density_g_per_cm3": 4.65, "volume_Å3_per_atom": 18.1, "magnetic_order": "none", "dimensions_of_bonding": 3, "is_polar": false, "nearest_neighbours_Å": {"Ga–F": 1.83, "Cs–F": 3.04}, "neighbours": {"Cs1": "12 F (6 at 3.04 and 6 at 3.18 Å) [distorted CsF₁₂ anticuboctahedron]", "Cs2": "12 F (3 at 3.13, 6 at 3.19 and 3 at 3.49 Å) [CsF₁₂ anticuboctahedron]", "Ga": "6 F (3 at 1.83 and 3 at 2.01 Å)", "F1": "2 Ga at 2.01 Å (90° apart) and 4 Cs (2 at 3.18 and 2 at 3.49 Å)", "F2": "1 Ga at 1.83 Å and 4 Cs (1 at 3.04, 1 at 3.13 and 2 at 3.19 Å)"}, "shortest_distances_of_other_pairs_Å": {"Ga–Ga": 2.84, "Cs–Ga": 3.86}, "lowest_mixture_of_other_formulas": [{"formula": "Cs2GaF5", "space_group": "P4/mmm", "share_of_atoms": 0.571, "formation_energy_eV_per_atom": -3.054, "structure_is_from": "OQMD"}, {"formula": "CsGaF4", "space_group": "Pmmn", "share_of_atoms": 0.429, "formation_energy_eV_per_atom": -3.028, "structure_is_by_analogy": true}], "energy_above_that_mixture_meV_per_atom": -5}, "measured": ["Measured on Cs3Ga2F9 (P63cm): volume 18.22 Å³/atom (diffraction)."], "structure": {"cell": {"a": 6.309, "c": 14.702}, "sites": [["Cs", "2c", "1/3", "2/3", 0.25], ["Cs", "4f", "1/3", "2/3", 0.5665], ["Ga", "4e", 0, 0, 0.1533], ["F", "6h", 0.8695, 0.739, 0.25], ["F", "12k", 0.1481, 0.2962, 0.0955]], "relaxed_in": "r²SCAN", "before_relaxation": {"source": "a calculated one from the Materials Cloud three-dimensional crystals database, as copied in the data set Massive Atomic Diversity", "space_group": "P6_3/mmc", "cell": {"a": 6.255, "c": 14.798}, "sites": [["Cs", "2c", "1/3", "2/3", 0.25], ["Cs", "4f", "1/3", "2/3", 0.5642], ["Ga", "4e", 0, 0, 0.1537], ["F", "6h", 0.8676, 0.7352, 0.25], ["F", "12k", 0.1503, 0.3006, 0.0958]]}}, "notes_on_the_results": {"notes": ["Through its 6 F, Ga shares a face with 1 Ga. That count leaves out Cs.", "Another structure of this formula, one from the Materials Project in space group P6_3cm, is level with the crystal, and has nearly the same volume.", "The relaxed crystal is itself among the listed phases, one built by analogy with a form of Cs₃Al₂F₉.", "No moments survive from a start with parallel spins.", "The band gap is indirect, from H to Γ. The least direct gap lies at Γ."]}, "run_times": {"relaxation_and_ground_state": ["The learned potential PET-MAD, first guess at the structure, which DFT may not use (28 atoms): 16 s on 4 vCPUs (Intel Xeon).", "r²SCAN single point, 2 runs (28 atoms): 19 s (32 k-points, spin-polarised) and 21 s (108 k-points) on 4 vCPUs (AMD EPYC).", "r²SCAN relaxation (28 atoms, 32 k-points, 6 steps): 13 s on 16 vCPUs (AMD EPYC).", "r²SCAN single point with band energies, 2 runs (28 atoms, 32 k-points): 16 s (bands at 41 k-points) and 19 s (bands at 19 k-points) on 16 vCPUs (AMD EPYC).", "Together these used 17 vCPU-minutes."]}}